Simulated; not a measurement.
{"formula": "TiPd5Cu4", "space_group": "P4/mmm", "property": "orbital make-up of the electronic states", "method": {"name": "r²SCAN, with Löwdin's projections of the states", "program": "our DFT code", "known_error": "In our tests on 61 crystals, our DFT code and VASP agreed within 0.05 eV on a centre and 1 point on a share nine times in ten, but another choice of orbitals often changes a share by 10 to 60% of itself, and typically moves a centre by 0.1 eV, or by 0.3 for an early metal's d and 0.7 for a metal's p."}, "notes": ["Our DFT code projects the states on free atoms' orbitals, made orthogonal by Löwdin's method, and our own script averages over energy, so counts and shares are approximate.", "A shell's centre is the mean energy of the middle 80% of its filled states, over all its element's atoms, and its marks are the means around their 10% and 90% points. Its count includes its share of the bonds, so a formally empty shell has one too.", "Energies are from the Fermi level, and states are counted down to −12 eV, or −17 for Ti 3d. A shell may have gaps between its marks, so its centre is a mean and needn't be a level. Weight in a distant band can pull a mark far out, and the centre too.", "Densities of states are of both spins, and are converged to about 5%, except beside narrow peaks and in dips. Those at the Fermi level are averaged over about 0.1 eV, so beside a steep edge they take in its tail.", "The rest of the states lies in shells that aren't named, such as most elements' outer s, or in no orbital, as between the atoms. Most metals' empty p shells aren't projected on, so their neighbours' counts and shares take in part of that weight."], "values": {"filled_shells": {"Ti 3d": {"electrons_per_atom": 2.7, "centre_eV": -2.82, "lower_mark_eV": -5.2, "upper_mark_eV": -0.4}, "Pd 4d": {"electrons_per_atom": 9.4, "centre_eV": -3.09, "lower_mark_eV": -5.0, "upper_mark_eV": -0.9}, "Cu 3d": {"electrons_per_atom": 9.8, "centre_eV": -2.17, "lower_mark_eV": -3.9, "upper_mark_eV": -1.0}}, "states_at_the_fermi_level_per_eV_per_atom": 0.41, "mean_states_per_eV_per_atom_in_ranges_from_the_fermi_level": {"−1.5 to 0 eV": 1.57, "−0.3 to 0 eV": 0.43, "0 to 0.3 eV": 0.37, "0 to 1.5 eV": 0.54}, "shares_at_the_fermi_level_percent": {"Pd 4d": 34, "Ti 3d": 25, "Cu 3d": 15, "the rest": 26}, "states_at_the_fermi_level_per_eV_per_atom_of_its_element": {"Ti 3d": 1.02, "Pd 4d": 0.28, "Cu 3d": 0.16}}, "structure": {"cell": {"a": 3.116, "c": 14.103}, "sites": [["Ti", "1a", 0, 0, 0], ["Pd", "1d", 0.5, 0.5, 0.5], ["Pd", "2h", 0.5, 0.5, 0.1021], ["Pd", "2h", 0.5, 0.5, 0.3011], ["Cu", "2g", 0, 0, 0.2056], ["Cu", "2g", 0, 0, 0.4017]], "relaxed_in": "r²SCAN", "starting_structure": "a calculated one from the Alexandria database"}, "ground_state": {"method": "r²SCAN", "program": "our DFT code", "energy_above_hull_meV_per_atom": 65, "magnetic_order": "none"}, "notes_on_the_results": {"notes": ["Within 1.5 eV of the Fermi level the density of states, per eV and atom and averaged over about 0.1 eV, is highest (3.04) at −1.35 eV. It stays above half of that from −2.18 to −0.98 eV, which reaches beyond those 1.5 eV. Within 1.5 eV of the Fermi level it is lowest (0.36) at +0.15 eV."]}, "run_times": {"this_property": ["Our DFT code, r²SCAN single point with density of states (10 atoms, 363 k-points, 2,205-point k-mesh for the density of states): 18 s on 16 vCPUs (AMD EPYC)."]}}